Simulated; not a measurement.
{"material": "amorphous Hf₆₆Si₃₄ oxide", "family": "optical oxide films and glasses", "design": {"base": "Hf", "second": "Si", "second_percent": 34, "third": null, "third_percent": 0, "fourth": null, "fourth_percent": 0}, "nominal_atomic_percent": {"Hf": 22.0, "O": 66.67, "Si": 11.33}, "method": "One cell of this glass, which learned potentials quenched from the melt and DFT then relaxed. One cell's values scatter about the glass's. Springs kept the hot anions from pairing. So fast a quench leaves more disorder than a real glass has, and the composition may really crystallise or unmix. VASP then calculated the cells in r²SCAN+rVV10 at one k-point, without spin. A cell counts as relaxed if no force is over 0.15 eV/Å. A learned potential proposes how the ions follow a strain or a field, and directions in which it slides are pinned. That can leave one cell's modulus a fifth too high. The moduli are Voigt's averages, an upper bound. Neighbours are counted within 1.32 times the cation's usual distance to its three nearest anions, and their means are over the cations. The mean bond length averages each kind of bond's median. The formation energy is from the elements' crystals and molecules, whose runs had their own cutoff and k-meshes, with no correction. The electrons' responses are plain r²SCAN's. The spectrum is of independent electrons on a finer mesh, with the empty bands raised by HSE06's shift. Tauc's line is fitted where α is 30,000 to 200,000 per cm, and no gap is given where it ends well below the cells' lowest transitions. The index is at 633 nm, from ε∞ in a finite field, with that spectrum's dispersion.", "check_against_measurements": {"summary": "Against measurements on dense films and bulk glasses of oxides and oxynitrides, this method's mean error, and its root-mean-square error in a change, were: density 1% low and 5% (45 cases); Young's modulus 18% low and 21% (29 cases); index 1% high and 3% (34 cases); dielectric constant κ 3% low and 37% (76 cases); Tauc gap 13% low and 23% (31 cases, and 1 with no value). Over amorphous materials of all sorts, they were 1% high and 2% for 50 bond lengths, and 1% high and 13% for 53 coordination numbers. No formation energy or thermal conductivity was compared.", "properties": {"density": {"bar": "met", "least_change_taken_as_resolved": "12%"}, "Young's modulus": {"bar": "missed, with an error in a change of 21% (23% among films), against a bar of 11% and 64% for predicting no change", "least_change_taken_as_resolved": "26%"}, "refractive index": {"bar": "missed, with an error in a change of 4.1% among films, against a bar of 3.5% and 19% for predicting no change", "least_change_taken_as_resolved": "7%"}, "dielectric constant κ": {"bar": "missed, with an error in a change of 37% (45% among films), against a bar of 15% and 90% for predicting no change", "least_change_taken_as_resolved": "57%"}, "Tauc gap": {"bar": "missed, with an error in a change of 23%, against a bar of 9% and 39% for predicting no change", "least_change_taken_as_resolved": "26%"}, "mean bond length": {"bar": "missed, with an error in a change of 2.7% among films, against a bar of 2% and 22% for predicting no change", "least_change_taken_as_resolved": "4%"}, "mean coordination number": {"bar": "missed, with an error in a change of 13% (15% among films), against a bar of 10% and 69% for predicting no change", "least_change_taken_as_resolved": "17%"}}}, "atoms_in_the_cell": {"Hf": 22, "O": 66, "Si": 11}, "density_g_per_cm3": 6.778, "youngs_modulus_gpa": 97.512, "mean_coordination": 5.394, "mean_bond_length_angstrom": 1.988, "formation_energy_ev_per_atom": -3.43, "bulk_modulus_gpa": 91.201, "shear_modulus_gpa": 36.886, "failures": [], "structure_from_the_learned_potential": {"cubic_cell_side_angstrom": 10.923, "positions_angstrom": {"Hf": [[9.677, 4.028, 3.66], [5.107, 10.009, 4.651], [8.373, 1.274, 1.64], [4.54, 2.205, 5.528], [8.44, 1.498, 8.696], [0.83, 1.437, 1.559], [10.289, 4.735, 7.344], [9.959, 10.093, 10.419], [6.588, 10.167, 9.957], [1.26, 1.34, 9.184], [1.974, 4.194, 10.526], [2.812, 7.086, 1.524], [6.096, 5.706, 10.851], [4.854, 2.541, 9.327], [2.773, 4.116, 3.137], [1.825, 10.506, 4.591], [4.095, 6.899, 4.947], [10.842, 6.978, 9.687], [6.405, 4.448, 3.525], [7.803, 1.025, 5.002], [8.934, 6.683, 1.574], [9.598, 4.063, 10.418]], "O": [[7.005, 10.127, 5.85], [8.66, 2.267, 10.78], [8.171, 5.125, 2.761], [2.304, 10.791, 8.337], [6.671, 5.997, 4.783], [2.17, 6.144, 3.453], [4.801, 5.845, 6.547], [2.503, 6.676, 6.026], [0.404, 2.787, 10.622], [0.823, 3.429, 6.915], [7.995, 2.771, 3.86], [6.708, 6.939, 9.39], [3.645, 0.401, 5.284], [3.02, 5.374, 9.164], [1.999, 3.047, 1.603], [4.671, 2.112, 7.417], [5.689, 4.233, 9.607], [1.927, 0.511, 2.886], [4.317, 7.009, 10.724], [0.394, 4.9, 9.318], [9.594, 8.137, 10.807], [0.469, 8.977, 9.127], [6.484, 1.658, 1.8], [9.201, 3.47, 8.53], [5.345, 8.368, 5.88], [0.787, 3.569, 4.114], [10.058, 2.441, 2.227], [10.441, 5.774, 0.444], [4.477, 7.665, 2.386], [10.468, 5.864, 2.958], [9.57, 4.559, 5.546], [4.467, 2.798, 3.071], [1.099, 7.951, 2.238], [7.714, 7.843, 7.149], [5.519, 9.372, 0.498], [9.171, 6.176, 8.693], [1.048, 0.249, 10.809], [2.745, 2.73, 9.387], [8.039, 5.223, 0.156], [10.888, 9.913, 4.131], [4.378, 2.179, 0.357], [7.3, 5.256, 7.326], [5.892, 9.463, 8.235], [8.41, 10.283, 9.021], [2.942, 5.157, 1.208], [2.877, 3.283, 5.173], [6.85, 7.256, 1.404], [5.811, 4.201, 1.499], [1.09, 1.241, 5.549], [10.272, 10.673, 1.604], [5.919, 1.056, 4.563], [1.824, 7.146, 10.584], [8.622, 0.031, 3.427], [2.981, 8.151, 8.551], [6.114, 9.451, 3.055], [8.299, 1.61, 6.763], [8.098, 10.574, 0.484], [3.318, 8.946, 4.408], [0.28, 7.396, 4.885], [6.044, 3.693, 5.499], [1.39, 9.01, 6.646], [10.323, 0.809, 8.872], [0.315, 6.682, 7.444], [9.22, 8.378, 2.653], [4.448, 5.242, 3.743], [6.433, 1.183, 9.427]], "Si": [[6.553, 8.938, 6.876], [5.227, 2.632, 1.614], [1.124, 7.416, 6.253], [5.796, 8.472, 1.813], [3.161, 6.901, 9.584], [1.316, 2.817, 5.502], [6.2, 5.217, 6.149], [7.68, 6.591, 8.187], [0.689, 6.912, 3.408], [1.827, 9.274, 8.226], [9.787, 9.837, 2.987]]}}, "structure_relaxed_by_dft": {"cubic_cell_side_angstrom": 10.904, "positions_angstrom": {"Hf": [[9.663, 4.021, 3.634], [5.098, 10.003, 4.645], [8.357, 1.277, 1.643], [4.531, 2.207, 5.504], [8.405, 1.5, 8.692], [0.842, 1.421, 1.538], [10.254, 4.728, 7.334], [9.951, 10.076, 10.39], [6.572, 10.143, 9.949], [1.236, 1.374, 9.133], [1.957, 4.209, 10.524], [2.822, 7.092, 1.518], [6.087, 5.694, 10.844], [4.827, 2.539, 9.309], [2.755, 4.111, 3.137], [1.834, 10.483, 4.586], [4.099, 6.882, 4.921], [10.831, 6.963, 9.66], [6.408, 4.433, 3.513], [7.787, 1.024, 4.998], [8.937, 6.674, 1.558], [9.58, 4.049, 10.405]], "O": [[6.987, 10.122, 5.845], [8.635, 2.259, 10.762], [8.16, 5.114, 2.74], [2.296, 10.796, 8.319], [6.657, 5.989, 4.77], [2.168, 6.143, 3.437], [4.792, 5.833, 6.536], [2.498, 6.671, 5.999], [0.399, 2.782, 10.6], [0.806, 3.402, 6.93], [7.982, 2.765, 3.839], [6.693, 6.935, 9.383], [3.631, 0.405, 5.292], [3.025, 5.363, 9.157], [1.992, 3.05, 1.595], [4.665, 2.111, 7.396], [5.689, 4.218, 9.598], [1.943, 0.504, 2.872], [4.314, 7.007, 10.725], [0.384, 4.885, 9.286], [9.584, 8.11, 10.787], [0.477, 8.96, 9.11], [6.467, 1.652, 1.814], [9.17, 3.461, 8.519], [5.331, 8.354, 5.863], [0.783, 3.57, 4.109], [10.049, 2.443, 2.205], [10.451, 5.737, 0.444], [4.498, 7.616, 2.422], [10.457, 5.853, 2.942], [9.562, 4.539, 5.527], [4.438, 2.78, 3.073], [1.098, 7.957, 2.227], [7.703, 7.831, 7.13], [5.506, 9.35, 0.521], [9.154, 6.163, 8.686], [1.046, 0.26, 10.762], [2.731, 2.736, 9.387], [8.028, 5.223, 0.152], [10.882, 9.886, 4.123], [4.365, 2.152, 0.355], [7.29, 5.245, 7.318], [5.873, 9.446, 8.221], [8.388, 10.247, 9.018], [2.95, 5.155, 1.218], [2.863, 3.278, 5.179], [6.85, 7.234, 1.413], [5.784, 4.19, 1.5], [1.069, 1.236, 5.532], [10.262, 10.658, 1.599], [5.905, 1.055, 4.54], [1.825, 7.12, 10.564], [8.619, 0.037, 3.43], [2.981, 8.153, 8.545], [6.131, 9.428, 3.07], [8.272, 1.62, 6.758], [8.087, 10.557, 0.487], [3.312, 8.938, 4.382], [0.266, 7.383, 4.873], [6.046, 3.679, 5.485], [1.39, 9.004, 6.626], [10.281, 0.796, 8.86], [0.312, 6.673, 7.433], [9.204, 8.365, 2.643], [4.439, 5.212, 3.741], [6.409, 1.177, 9.413]], "Si": [[6.536, 8.922, 6.861], [5.202, 2.614, 1.617], [1.119, 7.407, 6.237], [5.802, 8.448, 1.833], [3.171, 6.893, 9.564], [1.304, 2.815, 5.502], [6.191, 5.203, 6.138], [7.666, 6.584, 8.176], [0.686, 6.912, 3.395], [1.829, 9.275, 8.206], [9.775, 9.821, 2.984]]}}, "run_times": ["melt and quench on the learned potential PET-MAD-S 1.6 (with VASP's single points, to correct its pressure), 6 runs (99 to 102 atoms): 6,690 to 8,865 s each on 4 vCPUs (AMD EPYC).", "r²SCAN+rVV10 relaxation in VASP, 6 runs (99 to 102 atoms): 327 to 824 s each on 16 vCPUs (AMD EPYC, Intel Xeon).", "r²SCAN response to a field in VASP, 4 runs (99 to 102 atoms): 761 to 1,850 s each on 16 vCPUs (AMD EPYC, Intel Xeon).", "r²SCAN+rVV10 force constants in VASP, 4 runs (99 to 102 atoms): 438 to 1,171 s each on 16 vCPUs (AMD EPYC, Intel Xeon).", "r²SCAN+rVV10 elastic constants in VASP, 5 runs (99 to 102 atoms): 766 to 1,408 s each on 16 vCPUs (AMD EPYC, Intel Xeon).", "HSE06 levels in VASP, 4 runs (99 to 102 atoms): 138 to 237 s each on 16 vCPUs (AMD EPYC, Intel Xeon).", "r²SCAN optical spectrum in VASP, 4 runs (99 to 102 atoms): 453 to 744 s each on 16 vCPUs (AMD EPYC, Intel Xeon).", "r²SCAN+rVV10 elastic constants in VASP, with no result: 1,277 s on 16 vCPUs (AMD EPYC)."]}